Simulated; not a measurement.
{"material": "AlN with B on 20.8% of the cation sites, stress-free", "series": ["AlN with n B on cation sites, in a cell of 48 formula units, stress-free: the number n changes"], "method": "Plane-wave PAW DFT in our DFT code, with static nuclei, in a neutral periodic cell of 48 formula units, Al38B10N48. Structures were searched with the learned potential PET-MAD, which also proposed the steps, and relaxed on r²SCAN+rVV10's forces at the k-point (¼, ¼, ¼). Values in r²SCAN, PBEsol and LDA are each relaxed again in that functional, on its own lattice, and HSE06's are single points on the r²SCAN+rVV10 structures. Energies, gaps and charges are taken on four k-points that include Γ, after a search for lower electronic states, which also tries spin in the main method, and in the others if the gap is narrow. A gap is between the last filled and the first empty level there, a defect's included. The smooth cutoff is centred at 570 eV, or 510 eV in HSE06. The cell's size and c/a are free, and it keeps its hexagonal or cubic shape. The cations are in one fixed quasi-random arrangement. Coordinations are Hoppe's effective ones, with their weighted bond lengths. The layered structure is the wurtzite's own cell, relaxed with each column's mean buckling held at zero, so it needn't be a minimum. Rock salt and zinc blende have a quasi-random arrangement of their own. Two cells' levels are lined up by the mean electrostatic potential at their N atoms. There is no vibrational, surface or interface energy.", "known_errors": ["The checks against measurements give mean differences, for r²SCAN+rVV10 unless another method is named. Our marks were set beforehand. A value's is in brackets, and changes between compositions or stresses have to be within 50% of their size, with 80% going the right way.", "The lattice constant a, against AlScN and GaScN films: 0.8% off on 13 values (mark 1%); the changes are 31% off; 9 of 9 go the right way. This met our marks.", "The ratio c/a, against AlScN, AlBN, GaScN and ZnMgO films: 0.9% off on 20 values (mark 1.5%); the changes are 33% off; 12 of 12 go the right way. This met our marks.", "The HSE06 gap, against AlScN, AlBN, AlYN and ZnMgO films: 12% off on 13 values (mark 10%); the changes are 39% off; 7 of 8 go the right way. This missed our marks.", "The dopant's share past which rock salt is lower than wurtzite, against where it first appears in films: 33% off on 4 values (mark 25%). This missed our marks. It's 49% against 35 to 40% in AlScN, 37% against 58% in ZnMgO, and 19% against 30% in AlCrN.", "Other dopants weren't checked, nor the effects of vacancies or strain.", "VASP's r²SCAN+rVV10 differs by 1% on 7 energies (of 339 meV per formula unit on average).", "In undoped crystals, on 33 energies (of 350 meV per formula unit on average), the differences from the RPA are 3% for r²SCAN+rVV10, 5% for r²SCAN, 9% for PBEsol, 6% for LDA and 4% for HSE06.", "A doped cell's stress-free phases are searched twice, the second time harder. So a lower form may remain.", "Another quasi-random arrangement of the dopants changed 36 energies between phases by 5% on average, and 27 meV per formula unit at most."], "energy_over_the_wurtzite_phase_meV_per_formula_unit": {"layered hexagonal (held flat)": {"r²SCAN+rVV10": 319.5, "r²SCAN": 319.8, "PBEsol": 301.6, "LDA": 310.8, "HSE06": 320.6, "methods_agree_on_the_sign": "yes"}, "rock salt": {"r²SCAN+rVV10": 456.6, "r²SCAN": 476.9, "PBEsol": 398.6, "LDA": 402.4, "HSE06": 455.5, "methods_agree_on_the_sign": "yes"}, "zinc blende": {"r²SCAN+rVV10": 50.3, "r²SCAN": 50.2, "PBEsol": 49.2, "LDA": 49.3, "HSE06": 55.3, "methods_agree_on_the_sign": "yes"}}, "lowest_of_these": {"r²SCAN+rVV10": "wurtzite", "r²SCAN": "wurtzite", "PBEsol": "wurtzite", "LDA": "wurtzite", "HSE06": "wurtzite"}, "changes": {"from": "AlN, stress-free", "the layered hexagonal (held flat) phase's energy over the wurtzite phase's, in meV per formula unit": {"r²SCAN+rVV10": 102.1, "r²SCAN": 92.4, "PBEsol": 116.9, "LDA": 129.6, "HSE06": 104.7, "methods_agree_on_the_sign": "yes"}, "the rock salt phase's energy over the wurtzite phase's, in meV per formula unit": {"r²SCAN+rVV10": 155.7, "r²SCAN": 134.7, "PBEsol": 189.9, "LDA": 208.4, "HSE06": 165.1, "methods_agree_on_the_sign": "yes"}, "the zinc blende phase's energy over the wurtzite phase's, in meV per formula unit": {"r²SCAN+rVV10": 2.4, "r²SCAN": 1.9, "PBEsol": 4.7, "LDA": 4.2, "HSE06": 3.0, "methods_agree_on_the_sign": "too close to tell"}, "the wurtzite phase's gap, in eV": {"r²SCAN+rVV10": 0.13, "r²SCAN": 0.13, "PBEsol": 0.15, "LDA": 0.05, "HSE06": 0.15, "methods_agree_on_the_sign": "yes"}, "the wurtzite phase's last filled and first empty levels, in eV": {"HSE06": [0.4, 0.55]}}, "phases": {"wurtzite": {"search": "PET-MAD relaxed 51 starts, of which 51 kept this phase, and r²SCAN+rVV10 refined 2.", "r²SCAN+rVV10": {"a_A": 2.996, "c_A": 4.812, "c_over_a": 1.606, "mean_u": 0.3809, "least_and_most_buckling_of_a_column_A": [0.49, 0.81], "volume_per_cation_site_A3": 18.7, "by_element": {"Al": {"coordination": 4.0, "bond_A": 1.874, "bader_charge_e": 2.5}, "B": {"coordination": 3.9, "bond_A": 1.642, "bader_charge_e": 2.19}, "N": {"coordination": 3.6, "bond_A": 1.795, "bader_charge_e": -2.44}}}, "r²SCAN": {"a_A": 2.999, "c_A": 4.817}, "PBEsol": {"a_A": 3.002, "c_A": 4.817}, "LDA": {"a_A": 2.979, "c_A": 4.781}, "gap_eV": {"r²SCAN+rVV10": 5.02, "r²SCAN": 5.03, "PBEsol": 4.26, "LDA": 4.47, "HSE06": 5.78}}, "layered hexagonal (held flat)": {"r²SCAN+rVV10": {"a_A": 3.1, "c_A": 4.487, "c_over_a": 1.448, "mean_u": 0.5, "least_and_most_buckling_of_a_column_A": [0.0, 0.0], "volume_per_cation_site_A3": 18.67, "by_element": {"Al": {"coordination": 3.9, "bond_A": 1.885, "bader_charge_e": 2.52}, "B": {"coordination": 3.0, "bond_A": 1.541, "bader_charge_e": 2.25}, "N": {"coordination": 2.9, "bond_A": 1.732, "bader_charge_e": -2.46}}}, "r²SCAN": {"a_A": 3.099, "c_A": 4.517}, "PBEsol": {"a_A": 3.111, "c_A": 4.466}, "LDA": {"a_A": 3.091, "c_A": 4.41}, "gap_eV": {"r²SCAN+rVV10": 3.76, "r²SCAN": 3.79, "PBEsol": 3.08, "LDA": 3.26, "HSE06": 4.51}, "last_filled_and_first_empty_levels'_shifts_from_the_wurtzite_phase_eV": {"HSE06": [0.98, -0.29]}}, "rock salt": {"search": "PET-MAD relaxed 51 starts, of which 51 kept this phase, and r²SCAN+rVV10 refined 5.", "r²SCAN+rVV10": {"a_A": 4.051, "volume_per_cation_site_A3": 16.62, "by_element": {"Al": {"coordination": 5.4, "bond_A": 1.996, "bader_charge_e": 2.54}, "B": {"coordination": 3.0, "bond_A": 1.495, "bader_charge_e": 2.26}, "N": {"coordination": 3.4, "bond_A": 1.755, "bader_charge_e": -2.48}}}, "r²SCAN": {"a_A": 4.059}, "PBEsol": {"a_A": 4.058}, "LDA": {"a_A": 4.022}, "gap_eV": {"r²SCAN+rVV10": 3.52, "r²SCAN": 3.57, "PBEsol": 2.83, "LDA": 2.83, "HSE06": 4.28}, "last_filled_and_first_empty_levels'_shifts_from_the_wurtzite_phase_eV": {"HSE06": [0.67, -0.83]}}, "zinc blende": {"search": "PET-MAD relaxed 51 starts, of which 51 kept this phase, and r²SCAN+rVV10 refined 2.", "r²SCAN+rVV10": {"a_A": 4.22, "volume_per_cation_site_A3": 18.79, "by_element": {"Al": {"coordination": 4.0, "bond_A": 1.874, "bader_charge_e": 2.49}, "B": {"coordination": 3.8, "bond_A": 1.641, "bader_charge_e": 2.18}, "N": {"coordination": 3.6, "bond_A": 1.795, "bader_charge_e": -2.43}}}, "r²SCAN": {"a_A": 4.225}, "PBEsol": {"a_A": 4.224}, "LDA": {"a_A": 4.191}, "gap_eV": {"r²SCAN+rVV10": 3.42, "r²SCAN": 3.35, "PBEsol": 3.0, "LDA": 3.05, "HSE06": 4.06}, "last_filled_and_first_empty_levels'_shifts_from_the_wurtzite_phase_eV": {"HSE06": [0.14, -1.58]}}}, "r²SCAN+rVV10_structure_of_the_wurtzite_phase": {"cell_A": [[8.988, 0.0, 0.0], [0.0, 10.378, 0.0], [0.0, 0.0, 9.623]], "fractional_positions": {"Al": "0.0025 0.9990 0.9995; 0.1748 0.2487 0.0003; 0.9989 0.1722 0.2501; 0.1708 0.4236 0.2542; 0.0057 0.9986 0.5005; 0.1748 0.2480 0.5014; 0.9997 0.1657 0.7512; 0.1750 0.4231 0.7438; 0.9975 0.5003 0.0049; 0.1819 0.7513 0.9982; 0.9975 0.6658 0.2495; 0.1779 0.9137 0.2499; 0.0039 0.5026 0.4959; 0.1805 0.7450 0.4988; 0.0031 0.6681 0.7511; 0.1800 0.9136 0.7472; 0.3381 0.1633 0.2438; 0.4988 0.4255 0.2469; 0.4916 0.2530 0.5025; 0.3386 0.1676 0.7540; 0.3402 0.4988 0.9898; 0.4977 0.7499 0.0047; 0.4975 0.9104 0.2447; 0.4913 0.7461 0.4920; 0.4938 0.9159 0.7531; 0.8276 0.2517 0.0055; 0.6620 0.1750 0.2394; 0.6556 0.0044 0.4989; 0.8300 0.2522 0.4948; 0.6578 0.1712 0.7592; 0.8271 0.4159 0.7493; 0.6634 0.4947 0.0051; 0.8207 0.7528 0.0050; 0.8253 0.9163 0.2460; 0.6566 0.4989 0.4933; 0.8290 0.7516 0.4963; 0.6535 0.6595 0.7499; 0.8237 0.9179 0.7547", "B": "0.3466 0.0046 0.0060; 0.4985 0.2404 0.0010; 0.3359 0.9996 0.5000; 0.5008 0.4152 0.7470; 0.3402 0.6553 0.2543; 0.3385 0.5008 0.4959; 0.3414 0.6627 0.7465; 0.6533 0.0066 0.0085; 0.8332 0.4236 0.2575; 0.6670 0.6596 0.2580", "N": "0.0018 0.9959 0.1937; 0.1706 0.2541 0.1940; 0.0020 0.1689 0.4431; 0.1886 0.4247 0.4511; 0.0016 0.9924 0.6966; 0.1695 0.2505 0.6950; 0.9990 0.1681 0.9455; 0.1674 0.4183 0.9396; 0.9837 0.4921 0.2021; 0.1905 0.7379 0.1968; 0.0032 0.6737 0.4420; 0.1892 0.9221 0.4470; 0.9965 0.5001 0.6889; 0.1894 0.7366 0.6953; 0.9999 0.6763 0.9484; 0.1943 0.9282 0.9443; 0.3374 0.9988 0.1690; 0.4963 0.2593 0.1673; 0.3358 0.1467 0.4414; 0.4769 0.4221 0.4400; 0.3373 0.0045 0.6694; 0.4964 0.2711 0.6952; 0.3527 0.1563 0.9515; 0.5009 0.3948 0.9287; 0.3344 0.5187 0.1861; 0.5002 0.7285 0.2038; 0.3351 0.6438 0.4257; 0.4798 0.9222 0.4409; 0.3510 0.5095 0.6843; 0.4815 0.7428 0.6904; 0.3406 0.6641 0.9149; 0.4997 0.9315 0.9547; 0.6614 0.0038 0.1741; 0.8312 0.2734 0.1994; 0.6587 0.1721 0.4336; 0.8325 0.4207 0.4249; 0.6585 0.0039 0.6909; 0.8292 0.2475 0.6903; 0.6488 0.1590 0.9572; 0.8313 0.4171 0.9398; 0.6816 0.5079 0.2052; 0.8102 0.7409 0.1999; 0.6636 0.6669 0.4243; 0.8283 0.9219 0.4397; 0.6465 0.4884 0.6913; 0.8256 0.7473 0.6915; 0.6604 0.6625 0.9408; 0.8085 0.9287 0.9510"}}, "run_times": ["one phase's search with PET-MAD, and its r²SCAN+rVV10 relaxations in our DFT code, 3 runs (96 atoms): 155 to 291 s each on 4 vCPUs (AMD EPYC).", "one phase's search with PET-MAD, and its r²SCAN+rVV10 relaxations in our DFT code, 3 runs (96 atoms): 160 to 181 s each on 8 vCPUs (AMD EPYC).", "one route's r²SCAN+rVV10 relaxations and elastic bands in our DFT code, with starts and steps from PET-MAD (96 atoms): 783 s on 4 vCPUs (AMD EPYC).", "r²SCAN+rVV10 single points in our DFT code, with a search for lower electronic states and Bader charges (96 atoms): 204 s on 16 vCPUs (Intel Xeon).", "the phases, bands and saddle relaxed again in r²SCAN, in our DFT code, with steps from PET-MAD (96 atoms): 378 s on 8 vCPUs (AMD EPYC).", "r²SCAN single points in our DFT code, with a search for lower electronic states (96 atoms): 43 s on 16 vCPUs (AMD EPYC).", "the phases, bands and saddle relaxed again in PBEsol, in our DFT code, with steps from PET-MAD (96 atoms): 371 s on 8 vCPUs (AMD EPYC).", "PBEsol single points in our DFT code, with a search for lower electronic states (96 atoms): 35 s on 16 vCPUs (AMD EPYC).", "the phases, bands and saddle relaxed again in LDA, in our DFT code, with steps from PET-MAD (96 atoms): 439 s on 8 vCPUs (AMD EPYC).", "LDA single points in our DFT code, with a search for lower electronic states (96 atoms): 22 s on 16 vCPUs (AMD EPYC).", "HSE06 single points in our DFT code, with a search for lower electronic states (96 atoms): 25 s on one H200."]}